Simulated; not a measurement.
{"formula": "Rh4InSb3", "space_group": "Pm", "property": "optical response and colour of a metal", "method": {"name": "r²SCAN", "program": "dft", "known_error": "In our tests on 21 metals, its reflectance near 633 nm missed the measured one by 4 percentage points in the median, but by 19 to 28 in copper, TiN and AuAl₂, and in an earlier test by 38 in VN."}, "notes": ["The spectrum is that of independent particles, without local fields or spin–orbit coupling. The free electrons' damping isn't calculated, but taken as 0.1 eV. The transitions between bands are smeared by 0.1 eV, and their lifetimes, which would smooth peaks and dips, are left out.", "A reflectance is a flat surface's at normal incidence, and the colour is that of its mirror reflection in daylight. They and ε are means over polarisations. The film is free-standing and has that mean ε, and the sunlight is AM1.5G. The sphere is far smaller than the wavelength, and a value for a range is a mean over photon energy.", "The lowest plasmon is taken as the first energy at which ε₁ rises through zero with an ε₂ under 2, or under 5 if that zero is sharp. The strongest peak of energy loss can lie far higher. Over 8 eV ε₁ often grazes zero, so the plasmon can be many eV wide, and another zero could have counted. Its energy hasn't been tested against measurement."], "values": {"unscreened_plasma_energy_of_free_electrons_eV": 3.38, "least_unscreened_plasma_energy_over_polarisations_eV": 2.42, "polarisation_of_plasmon_and_onset": "in the direction in which the crystal conducts best", "lowest_plasmon_eV": 17.15, "interband_onset_eV": null, "reflectance_percent": {"450 nm": 47, "550 nm": 51, "633 nm": 54, "650 nm": 54}, "permittivity_at_633_nm": {"ε1": 3.6, "ε2": 21}, "interband_ε2": {"0.5 eV": 12, "0.75 eV": 18, "1 eV": 27, "1.25 eV": 31, "1.5 eV": 24, "2 eV": 20, "3 eV": 14, "5 eV": 12}, "colour_CIELAB": {"L*": 77, "a*": 1, "b*": 4, "C*": 4}, "sunlight_absorbed_by_an_opaque_piece_percent": 48, "daylight_through_a_10_nm_film_percent": 26, "width_of_hyperbolic_range_eV": 0.0, "absorption_of_a_small_sphere_in_water_um2_per_um3": {"400 to 700 nm": 14, "700 to 1350 nm": 3.6}, "mean_interband_ε2_from_800_to_2500_nm": 23}, "structure": {"cell": {"a": 5.845, "b": 3.881, "c": 6.56, "beta": 89.99}, "sites": [["Rh", "1a", 0, 0, 0], ["Rh", "1a", 0.4918, 0, 0.0874], ["Rh", "1b", 0.0152, 0.5, 0.6035], ["Rh", "1b", 0.5023, 0.5, 0.5129], ["In", "1a", 0.7996, 0, 0.3891], ["Sb", "1a", 0.3013, 0, 0.7109], ["Sb", "1b", 0.1943, 0.5, 0.2215], ["Sb", "1b", 0.7054, 0.5, 0.8876]], "relaxed_in": "r²SCAN", "starting_structure": "a guess, made by putting other elements into another crystal's structure, and relaxing or resizing it with learned potentials"}, "ground_state": {"method": "r²SCAN", "program": "dft", "energy_above_hull_meV_per_atom": 0, "magnetic_order": "none"}, "notes_on_the_results": {"notes": ["The free electrons' plasma energy is 3.38 eV (4.6 along b, 2.8 at 11° from c and 2.4 at 11° from a). The plasmon is given for light polarised in the direction in which the crystal conducts best. That polarisation's ε₁ first rises through zero at 0.66 eV, but with an ε₂ of 25 that is too damped to count as a plasmon. The lowest zero that is sharp, or has little loss, is the plasmon at 17.15 eV.", "Up to 8 eV, the mean ε₂ of the transitions between bands has a local peak of 32 at 1.2 eV. For light polarised in the direction in which the crystal conducts best, the ε₂ of the transitions between bands is already over 1 at 0.3 eV, the lowest energy that is looked at, so no onset is given. A clear window, in which it stays under 1 just above the plasmon, is looked for only where the plasmon lies under 5 eV.", "At 633 nm, by axis, ε is −4.9 + 18i along b, 0.61 + 30i along c and 15 + 15i along a. Depending on the polarisation, the reflectance runs from 44 to 60%, a contrast of 15 points by the unrounded values.", "The absorption of a small sphere of it in water has no strong, clear peak between 0.5 and 5 eV, but rises to 42 μm² per μm³ by 5 eV. The sphere's plasmon needs ε₁ near −3.5 and a small ε₂.", "From 1.20 eV to 3.19 eV, ε₁ is negative for one polarisation and positive for another, and that is the widest of several such stretches. But to count as hyperbolic it has to be larger in size than ε₂ in both, and no such range is 0.05 eV wide. Within that stretch it comes nearest at 1.44 eV, where ε is −11 + 31i along b and 19 + 17i at 30° from a."]}, "run_times": {"this_property": ["r²SCAN single point with independent-particle optics (8 atoms, 400 k-points, 200-point k-mesh for the optics, 128 bands, k·p interpolation between the k-points): 2.7 min on 4 vCPUs (AMD EPYC)."]}}